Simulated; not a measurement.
{"formula": "FeNb4S8", "space_group": "C2/m", "property": "band gap", "method": {"name": "HSE06, without phonons or spin–orbit coupling", "program": "dft", "known_error": "In our tests HSE06 left no gap in two magnets that are measured to have one of about 1 eV or more."}, "notes": ["The calculation keeps the crystal's symmetry, so it could miss a gap that needs orbitals or charges to order, or atoms to pair.", "The remaining notes are on the crystal's structure and ground state.", "Without a U, r²SCAN+rVV10 can turn an insulating sulfide or selenide with moments into a metal, as r²SCAN did GaV₄S₈ in our tests, though most such metals had no gap in HSE06 either.", "r²SCAN+rVV10 can give a metal moments that are too large, or that the real one lacks, and can choose the wrong order."], "caution": "The crystal's structure or ground state is in some doubt; see the notes after the results.", "values": {"band_gap_eV": 0.0}, "structure": {"cell": {"a": 24.831, "b": 3.342, "c": 5.783, "beta": 103.78}, "sites": [["Fe", "2a", 0, 0, 0], ["Nb", "4i", 0.1268, 0, 0.1324], ["Nb", "4i", 0.3745, 0, 0.3846], ["S", "4i", 0.0597, 0, 0.392], ["S", "4i", 0.1907, 0, 0.5247], ["S", "4i", 0.3107, 0, 0.981], ["S", "4i", 0.4387, 0, 0.1098]], "relaxed_in": "r²SCAN+rVV10", "starting_structure": "a calculated one from the Materials Project"}, "ground_state": {"method": "r²SCAN+rVV10", "program": "dft", "energy_above_hull_meV_per_atom": 29, "band_gap_eV": 0.0, "magnetic_order": "antiferromagnetic"}, "notes_on_the_results": {"notes": ["The bands touch, cross or nearly do, so any gap is under 0.05 eV.", "The band edges aren't followed once the gap has closed, so how far the bands overlap or have crossed is unknown.", "The remaining notes are on the crystal's structure and ground state.", "The crystal lies 29 meV per atom above another structure of this formula, one from the Materials Project in space group P6_3/mmc.", "In its magnetic order, a distortion shifts atoms by up to 0.01 Å, which is averaged out in the structure that is given."]}, "run_times": {"this_property": ["HSE06 single point with band energies, 2 runs (26 atoms, 32 k-points, bands at 8 k-points, spin-polarised): 2.9 to 3.9 min each on 32 vCPUs (Intel Xeon).", "PBEsol+U single point, 2 runs (26 atoms, 12 k-points, spin-polarised): 10 to 29 s each on 4 vCPUs (AMD EPYC).", "PBEsol+U search for the lowest filling of the orbitals (26 atoms, 12 k-points, spin-polarised, light settings): 4.8 min on 4 vCPUs (AMD EPYC).", "Together these used 4.0 vCPU-hours."]}}